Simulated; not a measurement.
{"series": "Guests put into the same voids of amorphous Ru₇₀Ta₃₀, in which only the guest changes", "guest": "Mg", "host": "amorphous Ru₇₀Ta₃₀", "what": "One extra Mg atom, put in turn into each cell's roomiest void and the roomiest that lies 4.5 Å or more from that, and the lowest way that was found out of the place in which it comes to rest. That can be the site of a host atom, which it has pushed away. These are single hops, often uphill or with neighbours moving too, and not a path across the film.", "method": "Plane-wave PAW DFT in our DFT code, in neutral cells at the host's own lattice, with a Gaussian smearing of 0.1 eV and no vibrational terms. r²SCAN relaxed the atoms to about 0.025 eV/Å, and ran climbing-image elastic bands to 0.06, at the one k-point (¼, ¼, ¼) and without the program's default test that a top has only one unstable direction. Its energies are single points with a search for lower electronic states, on a shifted 2×2×2 mesh, with a smooth cutoff centred on 510 eV, and are extrapolated to no smearing. PBEsol and RPBE have the same structures, scaled to the host's volume in that functional, with no relaxation or search of their own, so a very low barrier can come out negative. They start from r²SCAN's state, or for a foreign guest from V to Ni afresh, with a moment on it.", "search": "The learned potential PET-MAD-S 1.6 let the guest fall, up to six times, to any lower state that it found within 2 Å or behind a barrier under 0.3 eV. It then pulled it in up to 16 directions until it rested in a well 2 Å or more away, and relaxed up to six of those paths. r²SCAN ran up to four of the lowest. From r²SCAN's start, another learned potential then made bands to up to 32 points around the guest, and r²SCAN ran up to three of the lowest. Where r²SCAN met a lower start, both searches proposed again from there, for up to six rounds in all. r²SCAN's lowest band from the last start that moves the guest 1.8 Å or more is given, with any that ends in a well preferred.", "definitions": "The solution energy is the cell's with the guest, less the host's and that of an atom of the guest's element. Where the host relaxed to a lower state once the guest was taken out, that state is the reference (host_settled_by_eV). The barrier is the path's top over its start, and the top over the element is the sum of those two. Any settling of the glass along the path counts in its top and end. An element's reference is its crystal, relaxed in each functional: hexagonal close-packed Mg. A rate is (kT/h) exp(−barrier/kT), with that prefactor assumed, for a guest that is already at the start. It ignores the hop back, and so is no rate of diffusion. Neighbours lie within 0.45 Å of the sum of the two covalent radii. Charges and volumes are Bader's, and are null where the program warned of unstable basins at or beside the guest, and for Be, whose charges proved erratic. Moments are Hirshfeld's, and in a host that is otherwise no magnet a small one on the cell alone may be an artefact. atoms_near lists those within 3.6 Å of the guest, by their x, y and z from it in Å. band is at the one k-point, and gives each image's distance of the guest from its start in Å, and its energy in eV. Of the other bands, an unfinished one was usually stopped as too high, so its top is no saddle, and one to no well ends under 0.05 eV below its top. band's_warnings are the program's own codes. estimated_change_at_a_relaxed_volume_eV comes from the pressures and the bulk modulus, and isn't included in any value.", "lab_check": "This missed its check. In 16 scored cases in glasses of metals alone, the main method's mean barrier was on average 48% from the measured activation energy of diffusion (Hahn et al., 1987; Dörner and Mehrer, 1991; Sharma et al., 1994; Faupel et al., 2003; Rigoni et al., 2024), and too low in all, where our mark was 20%. So these single hops' barriers and rates shouldn't be taken for those of long-range diffusion. Changes between guests in one glass were off by a mean of 0.18 eV, or 65% of their measured size, and 8 of the 8 over 0.3 eV had the right sign. Ag's mean barrier in CuZr was 32% over a doubtful measurement that we had set aside beforehand. No solution energy was checked.", "known_errors": "Sites differ, so in nitrides and carbides a case's mean solution energy has a standard error of about 0.24 eV (34% of its typical size), and its mean barrier one of 0.23 eV (18%). In other hosts those are 0.16 eV (26%) and 0.18 eV (16%). A missed path leaves a barrier too high, and a missed site leaves a solution energy too high and usually its barrier too low. A settling of the glass that no run exposed counts as binding, and leaves a solution energy too low. The later rounds of the search lowered the first round's top by over 0.1 eV in 161 of 791 voids. In 5% of hops the motion across the top is chiefly the host's, so the barrier of the guest's own step may differ. In 15 cases, a search twice as hard from another seed moved 90 solution energies by a mean of 0.24 eV (31% of their mean size): 22 down and 14 up by over 0.1 eV, and at worst by 2.0. It moved 88 barriers by a mean of 0.29 eV (22% of their mean size): 22 down and 24 up by over 0.1 eV, and at worst by 2.5. It moved those 15 cases' mean barriers by a mean of 0.16 eV (12% of their mean size). Going from the one k-point to the mesh moved 1309 barriers of voids and vacancies by a mean of 0.05 eV (5% of their mean size), and a 3×3×3 mesh then moved 16 voids' barriers by a mean of 0.02 eV (1% of their mean size). VASP's r²SCAN, on the same structures, differed from 23 barriers by a mean of 0.005 eV (0.5% of their mean size). The test of a top's order left 13 voids' barriers unchanged, 12 of them in metallic glasses. Three more, in trial cells of nitrides, gave no comparison, as the repeat found a lower start. No larger cell was tried.", "the_host": {"cells": "3 periodic cells with no surface, chosen from four or five for a low energy and no strong Bragg peak, though so small a cell can be partly ordered or demixed. Learned potentials quenched them from the melt (NEP89, under 1 GPa, at about 100 K/ps; PET-MAD-S 1.6 at about 60 K/ps). The learned PET-MAD-S 1.6 annealed each briefly and kept whichever of 460 or more local disturbances, swaps of unlike atoms among them, lowered it, and r²SCAN relaxed it to about zero stress. Such a glass can still settle further, and a deposited film can be more porous, less pure or crystalline.", "atoms_in_a_cell": {"Ru": 70, "Ta": 30}, "in_r²SCAN_without_spin": {"density_g_cm3": 13.65, "one_cell's_rough_bulk_modulus_GPa": 280, "states_at_the_Fermi_level_per_eV_and_atom": 0.82, "mean_Bader_charges_e": {"Ru": -0.55, "Ta": 1.28}}}, "over_the_voids": {"solution_energy_eV": {"count": 6, "mean": {"r²SCAN": 0.67, "PBEsol": 0.66, "RPBE": 0.63}, "r²SCAN's_range": [-0.17, 1.44], "r²SCAN's_standard_error": 0.25, "methods'_agreement_beyond_0.05_eV": {"on_each_member's_sign": {"agree": 6, "disagree": 0}, "on_each_pair's_order": {"agree": 15, "disagree": 0}}}, "barrier_eV": {"count": 6, "mean": {"r²SCAN": 1.74, "PBEsol": 1.88, "RPBE": 1.69}, "r²SCAN's_range": [1.3, 2.58], "r²SCAN's_standard_error": 0.19, "methods'_agreement_beyond_0.05_eV": {"on_each_member's_sign": {"agree": 6, "disagree": 0}, "on_each_pair's_order": {"agree": 14, "disagree": 0, "too_close_to_tell": 1}}}, "top_over_the_element_eV": {"count": 6, "mean": {"r²SCAN": 2.42, "PBEsol": 2.54, "RPBE": 2.32}, "r²SCAN's_range": [1.13, 3.4], "r²SCAN's_standard_error": 0.31, "methods'_agreement_beyond_0.05_eV": {"on_each_member's_sign": {"agree": 6, "disagree": 0}, "on_each_pair's_order": {"agree": 14, "disagree": 1}}}}, "voids": [{"cell": 1, "took_the_site_of_a_host_atom": "Ta", "solution_energy_eV": {"r²SCAN": 1.44, "PBEsol": 1.43, "RPBE": 1.32}, "barrier_eV": {"r²SCAN": 1.95, "PBEsol": 2.09, "RPBE": 1.86}, "top_over_the_element_eV": {"r²SCAN": 3.4, "PBEsol": 3.53, "RPBE": 3.18}, "end_over_start_eV": {"r²SCAN": 0.37, "PBEsol": 0.41, "RPBE": 0.42}, "log10_of_the_hop's_rate_per_s": {"100 °C": {"r²SCAN": -13.5, "PBEsol": -15.4, "RPBE": -12.2, "spread": 3.2}, "400 °C": {"r²SCAN": -1.5, "PBEsol": -2.5, "RPBE": -0.8, "spread": 1.7}}, "in_r²SCAN": {"start's_distance_from_the_void_Å": 2.0, "at_the_start": {"neighbours": {"Ru": {"count": 9, "shortest_Å": 2.59, "mean_Å": 2.87}, "Ta": {"count": 5, "shortest_Å": 2.92, "mean_Å": 3.2}}, "charge_e": 1.59, "volume_Å³": 5.3, "moment_μB": 0.0, "atoms_near": "Ru 1.82 1.72 -0.65; Ru -1.65 -0.41 2.06; Ru 0.73 -0.03 2.65; Ru -2.08 -1.82 -0.45; Ru 0.08 1.33 -2.54; Ru -1.04 2.29 1.39; Ru 1.74 -0.65 -2.24; Ta 0.46 -2.68 -1.06; Ta -1.69 -0.50 -2.53; Ru -3.04 0.70 0.20; Ru 1.63 -2.22 1.65; Ta -1.75 2.50 -1.07; Ta -0.77 -2.75 1.63; Ru 1.62 2.18 1.93; Ta 3.19 0.03 1.39"}, "host_atoms_displaced_over_1_Å_at_the_start": {"Ru": 4, "Ta": 1}, "rise_in_the_cell's_pressure_on_insertion_GPa": 3.15, "estimated_change_at_a_relaxed_volume_eV": {"solution_energy": -0.17, "barrier": -0.08}, "at_the_top": {"neighbours": {"Ru": {"count": 7, "shortest_Å": 2.47, "mean_Å": 2.71}, "Ta": {"count": 3, "shortest_Å": 2.72, "mean_Å": 3.0}}, "charge_e": 1.53, "volume_Å³": 5.2, "moment_μB": 0.0, "atoms_near": "Ru -2.33 0.04 0.84; Ru 0.29 2.47 -0.06; Ru 0.58 -0.63 -2.34; Ta 2.08 -0.13 1.75; Ta -0.95 -2.44 -0.92; Ru -0.42 0.03 2.75; Ru -1.09 1.48 -2.22; Ru 2.45 -1.51 -0.40; Ru 2.63 0.89 -1.01; Ru 0.53 2.37 2.48; Ta -1.94 -2.26 1.84; Ru -2.01 2.42 1.69"}, "moving_most_across_the_top": "Ru, 2.5 Å from the guest", "at_the_end": {"neighbours": {"Ru": {"count": 8, "shortest_Å": 2.54, "mean_Å": 2.82}, "Ta": {"count": 4, "shortest_Å": 2.63, "mean_Å": 2.78}}, "charge_e": 1.56, "volume_Å³": 5.0, "moment_μB": 0.0}, "jump_Å": 2.78, "neighbours_left_behind": 7, "other_atoms_that_moved_over_1_Å": ["Ru 2.5", "Ru 1.3", "Ru 1.2", "Ru 1.2"], "band": [[0.0, 0.0], [0.0, 0.31], [0.0, 0.77], [0.1, 0.91], [0.1, 1.17], [0.2, 1.14], [0.7, 1.44], [1.2, 1.93], [1.5, 1.69], [2.0, 1.16], [2.8, 0.2]], "other_bands'_tops_eV": ["1.93", "2.31 (unfinished)", "2.55 (unfinished)", "2.97 (unfinished)"], "moved_with_spin": false, "rise_in_the_cell's_pressure_from_start_to_top_GPa": 0.63}}, {"cell": 1, "took_the_site_of_a_host_atom": "Ru", "solution_energy_eV": {"r²SCAN": 1.15, "PBEsol": 1.2, "RPBE": 1.06}, "barrier_eV": {"r²SCAN": 1.48, "PBEsol": 1.68, "RPBE": 1.46}, "top_over_the_element_eV": {"r²SCAN": 2.63, "PBEsol": 2.87, "RPBE": 2.52}, "end_over_start_eV": {"r²SCAN": 0.63, "PBEsol": 0.74, "RPBE": 0.64}, "log10_of_the_hop's_rate_per_s": {"100 °C": {"r²SCAN": -7.1, "PBEsol": -9.7, "RPBE": -6.8, "spread": 2.9}, "400 °C": {"r²SCAN": 2.1, "PBEsol": 0.6, "RPBE": 2.3, "spread": 1.7}}, "in_r²SCAN": {"start's_distance_from_the_void_Å": 2.0, "at_the_start": {"neighbours": {"Ru": {"count": 9, "shortest_Å": 2.6, "mean_Å": 2.9}, "Ta": {"count": 5, "shortest_Å": 2.98, "mean_Å": 3.08}}, "charge_e": 1.58, "volume_Å³": 5.2, "moment_μB": 0.0, "atoms_near": "Ru 2.39 -0.86 -0.59; Ru -2.08 0.31 1.58; Ru -0.86 -1.40 -2.12; Ru 2.03 1.78 -0.51; Ru 0.06 -0.20 2.78; Ru -0.25 1.67 -2.33; Ta 0.49 2.49 1.56; Ta -2.51 -1.73 -0.01; Ta -2.67 1.11 -1.06; Ta 0.20 -3.05 -0.53; Ru 1.45 -2.23 1.76; Ta 2.51 0.35 1.94; Ru 1.74 0.25 -2.77; Ru -0.92 3.15 -0.45; Ru -1.02 -2.65 1.91"}, "host_atoms_displaced_over_1_Å_at_the_start": {"Ru": 4}, "rise_in_the_cell's_pressure_on_insertion_GPa": 3.13, "estimated_change_at_a_relaxed_volume_eV": {"solution_energy": -0.17, "barrier": -0.11}, "at_the_top": {"neighbours": {"Ru": {"count": 7, "shortest_Å": 2.54, "mean_Å": 2.64}, "Ta": {"count": 4, "shortest_Å": 2.89, "mean_Å": 3.09}}, "charge_e": 1.55, "volume_Å³": 5.0, "moment_μB": 0.0, "atoms_near": "Ru 1.98 -0.23 -1.58; Ru 0.55 -1.40 2.06; Ru -1.10 1.64 -1.64; Ru 2.17 0.88 1.10; Ru -0.99 -2.37 -0.37; Ru -1.06 2.44 0.89; Ru -1.85 -0.66 -2.05; Ta -2.79 0.41 0.61; Ta 0.18 1.16 2.70; Ta 1.66 2.44 -1.24; Ta 0.44 -2.01 -2.59"}, "moving_most_across_the_top": "Ru, 2.5 Å from the guest", "at_the_end": {"neighbours": {"Ru": {"count": 7, "shortest_Å": 2.54, "mean_Å": 2.72}, "Ta": {"count": 5, "shortest_Å": 2.9, "mean_Å": 3.1}}, "charge_e": 1.56, "volume_Å³": 5.2, "moment_μB": 0.0}, "jump_Å": 2.16, "neighbours_left_behind": 6, "other_atoms_that_moved_over_1_Å": ["Ru 2.4", "Ru 1.7", "Ru 1.6"], "band": [[0.0, 0.0], [0.2, 0.21], [0.5, 0.62], [1.0, 1.16], [1.3, 1.5], [1.6, 1.5], [1.8, 1.59], [2.0, 1.23], [2.0, 1.12], [2.1, 0.97], [2.2, 0.77]], "other_bands'_tops_eV": ["1.75 (unfinished)", "2.92 (unfinished)"], "moved_with_spin": false, "rise_in_the_cell's_pressure_from_start_to_top_GPa": 0.89}}, {"cell": 2, "solution_energy_eV": {"r²SCAN": 0.62, "PBEsol": 0.59, "RPBE": 0.61}, "barrier_eV": {"r²SCAN": 1.51, "PBEsol": 1.53, "RPBE": 1.38}, "top_over_the_element_eV": {"r²SCAN": 2.14, "PBEsol": 2.11, "RPBE": 2.0}, "end_over_start_eV": {"r²SCAN": 1.08, "PBEsol": 1.11, "RPBE": 0.99}, "log10_of_the_hop's_rate_per_s": {"100 °C": {"r²SCAN": -7.5, "PBEsol": -7.7, "RPBE": -5.8, "spread": 1.9}, "400 °C": {"r²SCAN": 1.8, "PBEsol": 1.7, "RPBE": 2.8, "spread": 1.1}}, "in_r²SCAN": {"start's_distance_from_the_void_Å": 0.6, "at_the_start": {"neighbours": {"Ru": {"count": 6, "shortest_Å": 2.49, "mean_Å": 2.71}, "Ta": {"count": 5, "shortest_Å": 2.66, "mean_Å": 2.84}}, "charge_e": 1.53, "volume_Å³": 4.8, "moment_μB": 0.0, "atoms_near": "Ru -1.68 0.71 -1.69; Ru 0.30 2.59 0.11; Ru -2.40 0.46 0.97; Ru 0.64 -1.38 -2.18; Ta 1.98 0.07 1.78; Ru 0.80 -2.54 0.46; Ta -1.38 -2.23 -0.77; Ta 2.15 1.29 -1.19; Ta -0.91 -1.55 2.22; Ru 2.84 -1.26 -0.53; Ta -0.57 1.96 2.43"}, "host_atoms_displaced_over_1_Å_at_the_start": {"Ru": 1}, "rise_in_the_cell's_pressure_on_insertion_GPa": 2.6, "estimated_change_at_a_relaxed_volume_eV": {"solution_energy": -0.12, "barrier": -0.08}, "at_the_top": {"neighbours": {"Ru": {"count": 5, "shortest_Å": 2.5, "mean_Å": 2.65}, "Ta": {"count": 5, "shortest_Å": 2.76, "mean_Å": 3.04}}, "charge_e": 1.55, "volume_Å³": 5.2, "moment_μB": 0.0, "atoms_near": "Ru -0.82 1.97 -1.31; Ru 1.54 -0.54 -1.91; Ru 1.70 -1.61 0.91; Ru -1.46 1.55 1.37; Ta -0.12 -0.61 2.69; Ta -1.21 -0.28 -2.75; Ta -2.97 0.57 -0.35; Ta 0.12 -2.94 -0.94; Ru -2.39 -1.23 1.68; Ta 2.51 0.98 1.87; Ru 0.93 3.16 0.58"}, "moving_most_across_the_top": "the guest", "at_the_end": {"neighbours": {"Ru": {"count": 7, "shortest_Å": 2.6, "mean_Å": 2.8}, "Ta": {"count": 5, "shortest_Å": 2.8, "mean_Å": 2.86}}, "charge_e": 1.56, "volume_Å³": 5.0, "moment_μB": 0.0}, "jump_Å": 2.33, "neighbours_left_behind": 5, "other_atoms_that_moved_over_1_Å": ["Ta 2.2", "Ru 1.7"], "band": [[0.0, 0.0], [0.1, 0.05], [0.3, 0.47], [0.6, 0.72], [0.7, 1.17], [0.7, 1.5], [0.8, 1.51], [1.3, 1.64], [1.8, 1.47], [2.2, 1.14], [2.3, 1.08]], "other_bands'_tops_eV": ["1.96 (unfinished)", "2.09 (unfinished)", "2.37 (unfinished)", "2.76 (unfinished)", "2.83 (unfinished)"], "moved_with_spin": false, "rise_in_the_cell's_pressure_from_start_to_top_GPa": 0.8}}, {"cell": 2, "took_the_site_of_a_host_atom": "Ru", "solution_energy_eV": {"r²SCAN": 0.12, "PBEsol": 0.1, "RPBE": 0.1}, "barrier_eV": {"r²SCAN": 2.58, "PBEsol": 2.69, "RPBE": 2.52}, "top_over_the_element_eV": {"r²SCAN": 2.7, "PBEsol": 2.79, "RPBE": 2.62}, "end_over_start_eV": {"r²SCAN": 0.68, "PBEsol": 0.68, "RPBE": 0.65}, "log10_of_the_hop's_rate_per_s": {"100 °C": {"r²SCAN": -22.0, "PBEsol": -23.4, "RPBE": -21.1, "spread": 2.3}, "400 °C": {"r²SCAN": -6.2, "PBEsol": -7.0, "RPBE": -5.7, "spread": 1.3}}, "in_r²SCAN": {"start's_distance_from_the_void_Å": 1.5, "at_the_start": {"neighbours": {"Ru": {"count": 9, "shortest_Å": 2.51, "mean_Å": 2.76}, "Ta": {"count": 3, "shortest_Å": 2.85, "mean_Å": 2.99}}, "charge_e": 1.58, "volume_Å³": 4.9, "moment_μB": 0.0, "atoms_near": "Ru -0.98 -2.31 0.11; Ru -0.30 2.56 0.41; Ru 1.11 -1.22 2.04; Ru -2.57 0.81 0.35; Ru 1.93 1.43 1.35; Ru 0.16 0.02 -2.83; Ru -1.16 1.89 -1.77; Ta 2.01 1.45 -1.41; Ru -1.53 -0.85 2.26; Ta 1.68 -2.00 -1.57; Ta -2.46 -0.56 -1.78; Ru 3.03 -0.60 0.24; Ru 0.27 1.06 3.25"}, "host_atoms_displaced_over_1_Å_at_the_start": {"Ru": 2}, "rise_in_the_cell's_pressure_on_insertion_GPa": 2.64, "estimated_change_at_a_relaxed_volume_eV": {"solution_energy": -0.12, "barrier": -0.06}, "at_the_top": {"neighbours": {"Ru": {"count": 8, "shortest_Å": 2.39, "mean_Å": 2.66}, "Ta": {"count": 3, "shortest_Å": 2.62, "mean_Å": 3.0}}, "charge_e": 1.54, "volume_Å³": 4.7, "moment_μB": 0.0, "atoms_near": "Ru -1.88 1.40 0.47; Ru 2.25 0.84 0.44; Ru -0.20 1.20 -2.25; Ru -0.25 0.02 2.55; Ru 0.95 -2.04 1.30; Ta 0.52 -2.19 -1.34; Ru -1.88 -0.97 -1.70; Ru -2.26 -1.16 0.99; Ta 0.52 2.95 -0.60; Ru 0.87 2.50 1.91; Ta 2.61 0.51 -2.01"}, "moving_most_across_the_top": "Ru, 2.4 Å from the guest", "at_the_end": {"neighbours": {"Ru": {"count": 7, "shortest_Å": 2.64, "mean_Å": 2.79}, "Ta": {"count": 5, "shortest_Å": 2.7, "mean_Å": 2.93}}, "charge_e": 1.56, "volume_Å³": 5.0, "moment_μB": 0.0}, "jump_Å": 2.75, "neighbours_left_behind": 7, "other_atoms_that_moved_over_1_Å": ["Ru 2.7"], "band": [[0.0, 0.0], [0.7, 1.17], [1.2, 2.42], [1.3, 2.5], [1.8, 2.72], [1.3, 2.15], [1.3, 1.82], [0.9, 2.19], [1.3, 1.86], [1.9, 1.35], [2.8, 0.67]], "other_bands'_tops_eV": ["2.88", "3.49 (unfinished)", "3.61 (unfinished)", "3.61 (unfinished)", "3.78 (unfinished)"], "moved_with_spin": false, "rise_in_the_cell's_pressure_from_start_to_top_GPa": 0.59}}, {"cell": 3, "doubts": ["Some of these results are doubtful; see the notes after them."], "solution_energy_eV": {"r²SCAN": 0.87, "PBEsol": 0.77, "RPBE": 0.77}, "barrier_eV": {"r²SCAN": 1.63, "PBEsol": 1.85, "RPBE": 1.66}, "top_over_the_element_eV": {"r²SCAN": 2.51, "PBEsol": 2.62, "RPBE": 2.44}, "end_over_start_eV": {"r²SCAN": 0.79, "PBEsol": 0.76, "RPBE": 0.74}, "log10_of_the_hop's_rate_per_s": {"100 °C": {"r²SCAN": -9.2, "PBEsol": -12.1, "RPBE": -9.6, "spread": 2.9}, "400 °C": {"r²SCAN": 0.9, "PBEsol": -0.7, "RPBE": 0.7, "spread": 1.6}}, "in_r²SCAN": {"start's_distance_from_the_void_Å": 2.9, "at_the_start": {"neighbours": {"Ru": {"count": 10, "shortest_Å": 2.46, "mean_Å": 2.76}, "Ta": {"count": 3, "shortest_Å": 2.88, "mean_Å": 3.1}}, "charge_e": 1.58, "volume_Å³": 4.8, "moment_μB": 0.0, "atoms_near": "Ru 0.51 -0.46 -2.36; Ru -1.61 -0.62 1.84; Ru 0.36 0.96 2.37; Ru -1.52 1.30 -1.69; Ru 2.32 0.70 -1.18; Ru 1.77 -2.03 -0.38; Ru 0.75 -1.80 1.89; Ta -1.28 2.51 0.59; Ru -2.18 -1.43 -1.28; Ta 2.71 0.28 1.33; Ru -1.24 -2.84 0.52; Ru 1.54 2.75 0.74; Ta -3.36 0.42 0.24"}, "host_atoms_displaced_over_1_Å_at_the_start": {"Ru": 12, "Ta": 3}, "rise_in_the_cell's_pressure_on_insertion_GPa": 2.98, "estimated_change_at_a_relaxed_volume_eV": {"solution_energy": -0.16, "barrier": -0.06}, "at_the_top": {"neighbours": {"Ru": {"count": 8, "shortest_Å": 2.34, "mean_Å": 2.57}, "Ta": {"count": 2, "shortest_Å": 2.69, "mean_Å": 2.86}}, "charge_e": 1.55, "volume_Å³": 4.5, "moment_μB": 0.0, "atoms_near": "Ru -0.19 2.31 0.35; Ru -0.45 -1.09 2.14; Ru -1.02 -2.18 -0.47; Ru -1.64 0.54 -1.86; Ru 2.52 0.21 -0.44; Ru 1.61 0.53 1.97; Ta 0.58 -0.83 -2.49; Ru 1.50 -2.27 0.21; Ru 1.01 1.68 -2.14; Ta -2.81 0.05 1.11"}, "moving_most_across_the_top": "Ru, 2.3 Å from the guest", "at_the_end": {"neighbours": {"Ru": {"count": 8, "shortest_Å": 2.53, "mean_Å": 2.72}, "Ta": {"count": 4, "shortest_Å": 2.67, "mean_Å": 2.87}}, "charge_e": 1.55, "volume_Å³": 4.7, "moment_μB": 0.0}, "jump_Å": 2.38, "neighbours_left_behind": 6, "other_atoms_that_moved_over_1_Å": ["Ru 2.7"], "band": [[0.0, 0.0], [0.1, 0.24], [0.8, 0.5], [1.8, 0.98], [2.3, 1.76], [1.9, 0.95], [1.2, -0.04], [1.0, -0.3], [1.1, 0.07], [1.8, 0.98], [2.4, 0.86]], "band's_warnings": ["neb_end_point"], "other_bands'_tops_eV": ["1.82", "1.90", "1.98 (unfinished)", "2.73 (unfinished)"], "proposed_paths_that_gave_no_band": 1, "moved_with_spin": false, "rise_in_the_cell's_pressure_from_start_to_top_GPa": 0.52}, "notes_on_the_results": {"doubts": ["The motion across the top is chiefly that of other atoms, so the barrier of the hopping atom's own step may differ.", "Between its ends the band dips 0.3 eV below both, so the barrier isn't that of leaving the lowest state on the way."]}}, {"cell": 3, "solution_energy_eV": {"r²SCAN": -0.17, "PBEsol": -0.14, "RPBE": -0.07}, "barrier_eV": {"r²SCAN": 1.3, "PBEsol": 1.47, "RPBE": 1.25}, "top_over_the_element_eV": {"r²SCAN": 1.13, "PBEsol": 1.33, "RPBE": 1.18}, "end_over_start_eV": {"r²SCAN": 0.01, "PBEsol": -0.02, "RPBE": -0.07}, "log10_of_the_hop's_rate_per_s": {"100 °C": {"r²SCAN": -4.7, "PBEsol": -7.0, "RPBE": -3.9, "spread": 3.1}, "400 °C": {"r²SCAN": 3.4, "PBEsol": 2.1, "RPBE": 3.8, "spread": 1.7}}, "host_settled_by_eV": {"r²SCAN": 0.26}, "in_r²SCAN": {"start's_distance_from_the_void_Å": 1.0, "at_the_start": {"neighbours": {"Ru": {"count": 7, "shortest_Å": 2.48, "mean_Å": 2.79}, "Ta": {"count": 5, "shortest_Å": 2.74, "mean_Å": 2.94}}, "charge_e": 1.55, "volume_Å³": 4.9, "moment_μB": 0.0, "atoms_near": "Ru 0.86 -1.24 -1.97; Ru 2.01 1.17 0.88; Ru -0.34 2.00 1.57; Ru 0.68 -2.48 0.40; Ta -2.13 0.48 -1.66; Ta 0.14 -0.66 2.75; Ru -2.36 0.11 1.61; Ta -2.11 -1.99 -0.21; Ta 0.06 2.76 -0.98; Ru 2.96 -1.29 -0.17; Ta 2.57 0.89 -1.80; Ru -0.02 1.31 -3.03; Ru 2.64 -0.92 2.24; Ru -2.60 2.48 -0.07"}, "host_atoms_displaced_over_1_Å_at_the_start": {"Ru": 6}, "rise_in_the_cell's_pressure_on_insertion_GPa": 2.14, "estimated_change_at_a_relaxed_volume_eV": {"solution_energy": -0.08, "barrier": -0.11}, "at_the_top": {"neighbours": {"Ru": {"count": 6, "shortest_Å": 2.45, "mean_Å": 2.69}, "Ta": {"count": 5, "shortest_Å": 2.88, "mean_Å": 3.05}}, "charge_e": 1.56, "volume_Å³": 5.1, "moment_μB": 0.0, "atoms_near": "Ru 0.25 -1.36 -2.03; Ru -1.37 1.76 1.21; Ru 0.08 -2.57 0.38; Ru 0.95 1.66 1.84; Ta -0.51 -0.80 2.72; Ta 2.14 0.76 -1.81; Ru 2.43 -1.59 -0.27; Ru 1.93 -0.94 2.05; Ta -0.67 2.72 -1.10; Ta -2.63 0.42 -1.53; Ru -0.63 1.16 -3.05; Ta -2.64 -2.07 -0.23; Ru -3.05 -0.07 1.56"}, "moving_most_across_the_top": "Ru, 2.7 Å from the guest", "at_the_end": {"neighbours": {"Ru": {"count": 9, "shortest_Å": 2.57, "mean_Å": 2.85}, "Ta": {"count": 4, "shortest_Å": 2.79, "mean_Å": 2.94}}, "charge_e": 1.57, "volume_Å³": 5.1, "moment_μB": 0.0}, "jump_Å": 2.17, "neighbours_left_behind": 5, "other_atoms_that_moved_over_1_Å": ["Ru 2.6", "Ru 2.5"], "band": [[0.0, 0.0], [0.2, 0.43], [0.4, 1.14], [0.6, 1.2], [0.9, 1.17], [1.1, 1.02], [1.5, 0.98], [1.8, 0.75], [2.1, 0.51], [2.1, 0.24], [2.2, -0.02]], "other_bands'_tops_eV": ["1.30", "1.37", "1.54", "1.72 (unfinished)", "2.13 (unfinished)"], "moved_with_spin": false, "rise_in_the_cell's_pressure_from_start_to_top_GPa": 1.14}}], "run_times": ["a search for paths on the learned potential PET-MAD-S 1.6 (101 atoms): 5,464 s on 16 vCPUs (AMD EPYC).", "r²SCAN relaxations and elastic bands in our DFT code, for a guest in a void, 12 runs (101 atoms): 31 to 153 s each on one H100.", "searches for saddles and their ends with a learned potential, and not DFT, 6 runs (101 atoms): 58 to 149 s each on one shared H100.", "searches for lower electronic states, and single points in r²SCAN, PBEsol and RPBE, in our DFT code, 8 runs (100 to 101 atoms): 56 to 158 s each on one H100.", "r²SCAN relaxation of an element's crystal in our DFT code (2 atoms): 7 s on 8 vCPUs (AMD EPYC).", "PBEsol relaxation of an element's crystal in our DFT code (2 atoms): 6 s on 8 vCPUs (AMD EPYC).", "RPBE relaxation of an element's crystal in our DFT code (2 atoms): 7 s on 8 vCPUs (AMD EPYC).", "searches for lower electronic states, and single points in r²SCAN, PBEsol and RPBE, in our DFT code, 2 runs (100 atoms): 44 to 48 s each on one H200."]}